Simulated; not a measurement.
{"formula": "Ag2BeSnSe4", "space_group": "I-42m", "property": "dielectric response", "method": {"name": "r²SCAN perturbation theory for the field, and r²SCAN+rVV10 finite displacements for the vibrations, at 0 K", "program": "dft", "known_error": "In our tests against measurements, in r²SCAN, electronic permittivities were typically 5% off (81 crystals)."}, "notes": ["The remaining notes are on the crystal's structure and ground state.", "The ground state's two gaps alone don't show whether spin–orbit coupling has inverted the bands.", "r²SCAN+rVV10 puts Cu's and Ag's filled d levels too high, so such a compound's gap is typically 0.6 to 1.1 eV too narrow, and can close."], "caution": "Some of these results are doubtful; see the notes after them.", "structure": {"cell": {"a": 5.52, "c": 12.643}, "sites": [["Ag", "4d", 0, 0.5, 0.25], ["Be", "2a", 0, 0, 0], ["Sn", "2b", 0, 0, 0.5], ["Se", "8i", 0.2254, 0.2254, 0.1116]], "relaxed_in": "r²SCAN+rVV10", "starting_structure": "a calculated one, made by putting other elements into a structure from the Materials Project or the Crystallography Open Database and relaxing it with the learned potential PET-OMat"}, "values": {"static_permittivity": null, "electronic_permittivity": null, "ionic_permittivity": null, "refractive_index": null, "principal_refractive_indices": null, "birefringence": null, "reflectance_below_the_gap": null, "electronic_polarisability_Å3_per_formula_unit": null, "static_permittivity_tensor": null, "electronic_permittivity_tensor": null, "born_charges_e": null, "infrared_active_frequencies_cm-1": null, "permittivity_that_each_adds": null, "other_optical_frequencies_cm-1": null, "highest_polar_longitudinal_frequency_cm-1": null}, "ground_state": {"method": "r²SCAN+rVV10", "program": "dft", "energy_above_hull_meV_per_atom": 54, "magnetic_order": "none"}, "notes_on_the_results": {"notes": ["The numbers that follow are only as calculated, and are too unsure to count as results. In r²SCAN+rVV10 the least direct gap is only 0.16 eV, under our limit of 0.3 eV, below which the response to a field may not be converged.", "Electronic permittivity ε∞, with the ions held: 10.63 in the plane of a and b and 8.66 along c, with a mean of 9.97. Well below the gap and above the vibrations, the mean gives a refractive index of 3.158, and the birefringence is 0.318, with the lower index for a field along c. The least direct gap is only 0.16 eV in r²SCAN, whose gaps are usually too narrow, so the electronic permittivity and the figures that follow from it may be too large. In our tests r²SCAN's ε∞ was 7% above measurement in GaAs, but 29% in Cu₂O, whose band edge has d states.", "Born charges in e, as means over directions: Ag +1.24, Be +1.74 (principal values +1.28, +1.98 and +1.98), Sn +3.04 (principal values +2.51, +3.31 and +3.31), Se −1.82 (principal values −2.69, −1.61 and −1.14).", "Static permittivity, with the ions free and the cell held: 14.1 in the plane of a and b and 10.1 along c, with a mean of 12.8. Of the 2.82 that the ions add to the mean permittivity, 0.71 comes from the vibration at 218 cm⁻¹ (kinetic energy 55% Se and 44% Sn), 0.70 from that at 137 cm⁻¹ (68% Se and 25% Ag) and 0.50 from that at 409 cm⁻¹ (95% Be). The lowest vibration that adds 0.1 or more is at 37 cm⁻¹ (43% Ag, 31% Se and 25% Sn), and adds 0.35. The polar vibrations' mean frequency, weighted by what each adds and taken over inverse squares, is 91 cm⁻¹.", "Optical vibrations at Γ, without the longitudinal shift, in cm⁻¹: 37* (×2), 48, 54* (×2), 91*, 137* (×2), 146*, 152, 160* (×2), 184, 193, 197, 218* (×2), 223*, 409* (×2), 498*. Those marked * are infrared-active. The lowest optical vibration's kinetic energy is 43% Ag, 31% Se and 25% Sn, and the highest one's 92% Be. With the field that a long polar wave brings, the highest frequency in any direction is 506 cm⁻¹.", "Spin–orbit coupling may invert the bands, and these values, which leave it out, could then be far off."]}, "run_times": {"this_property": ["r²SCAN+rVV10 finite-difference Γ-point phonons with their ground state (8 atoms, 200 k-points): 94 s on 16 vCPUs (AMD EPYC).", "r²SCAN DFPT permittivity and Born charges with their ground state (8 atoms, 200 k-points, 600-point k-mesh for the density and further k-points of its own for the field's response): 4.6 min on 4 vCPUs (Intel Xeon Platinum 8375C).", "Together these used 43 vCPU-minutes."]}}